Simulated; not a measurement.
{"formula": "Ag4Zn4In", "space_group": "I4/mmm", "property": "Bader charges", "method": {"name": "r²SCAN, with Bader's analysis of the density", "program": "our DFT code", "known_error": "In our tests on over 100 crystals, our DFT code's and VASP's mean charges of an element differed by 0.01 e in the median, and by about 0.3 e at most, in perchlorates, where our DFT code's match a calculation with all the electrons."}, "notes": ["A Bader charge is not an oxidation state: in a salt it's usually smaller, and in an alloy it also counts how the atoms share the space.", "Our own script averages the atoms' charges, and gives any maximum of the density on a bond between two like atoms of a non-metal or metalloid to those atoms.", "Electrons between the atoms, as in an electride, count as an atom's unless the density has a maximum there."], "structure": {"cell": {"a": 8.707, "c": 3.908}, "sites": [["Ag", "8i", 0.3273, 0, 0], ["Zn", "8h", 0.326, 0.326, 0], ["In", "2a", 0, 0, 0]], "relaxed_in": "r²SCAN", "starting_structure": "a calculated one from the Alexandria database"}, "values": {"mean_charges_e": {"Ag": -0.2, "Zn": 0.16, "In": 0.18}, "mean_basin_volumes_Å3": {"Ag": 17.9, "Zn": 14.4, "In": 19.0}}, "ground_state": {"method": "r²SCAN", "program": "our DFT code", "energy_above_hull_meV_per_atom": 64, "magnetic_order": "none"}, "run_times": {"this_property": ["Our DFT code, r²SCAN single point with Bader charges (9 atoms, 648 k-points): 35 s on 4 vCPUs (Intel Xeon)."]}}